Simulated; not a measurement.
{"formula": "K2Te", "space_group": "Fm-3m", "property": "point defect", "of": {"defect": "interstitial Li"}, "method": {"name": "r²SCAN+rVV10 supercell at one k-point, searched from several starting structures in PBEsol, corrected for its size, and set against HSE06's band edges", "program": "VASP 6.6.1, with our DFT code for the band edges and the permittivity, and pydefect 0.10.1 for the correction"}, "notes": ["Charges from +1 to −1 were calculated, in a supercell of 48 atoms whose images lie 14.1 Å apart. There, at one mean-value k-point, away from Γ, VASP relaxed nine defect structures with PBEsol, and then, with r²SCAN+rVV10, the best at each charge that the defect held. A relaxation stops, often at its first step in the second functional, once it is predicted to gain under 4 meV more in the first or 8 meV in the second, and that gain is counted. One that runs out of steps may have up to 50 meV left. The size correction (after Kumagai and Oba) uses a static permittivity of 5.4.", "The remaining notes are on the crystal's structure and ground state.", "The gap in r²SCAN+rVV10 is typically 20 to 30% too narrow, by our tests.", "With spin–orbit coupling a gap in r²SCAN+rVV10 is usually too narrow, so it needn't be nearer the real one than the gap without."], "caution": "Some of these results are doubtful; see the notes after them.", "values": {"host_band_gap_eV": 2.99, "stable_charges": [1, 0], "further_charges_may_be_stable": true, "transition_levels": [{"charges": "+1/0", "above_valence_band_eV": null, "below_conduction_band_eV": null}], "formation_energy_with_fermi_level_at_valence_band_top_eV": {"+1": -1.34, "0": null, "-1": 4.99}, "formation_energy_with_fermi_level_in_mid_gap_eV": 0.16, "growth_for_these_energies": {"favours_the_defect": "most", "chemical_potentials_from_elements_at_0_K_eV": {"Li": -0.17}, "in_equilibrium_with": ["elemental K", "solid KLiTe from the Materials Project"]}}, "structure": {"cell": {"a": 8.12}, "sites": [["K", "8c", 0.25, 0.25, 0.25], ["Te", "4a", 0, 0, 0]], "relaxed_in": "r²SCAN+rVV10", "starting_structure": "a measured one from the Crystallography Open Database"}, "ground_state": {"method": "r²SCAN+rVV10", "program": "our DFT code", "energy_above_hull_meV_per_atom": 0, "magnetic_order": "none"}, "notes_on_the_results": {"notes": ["Aligned by the mean electrostatic potential, HSE06's valence-band top lies 0.28 eV below r²SCAN+rVV10's, and its conduction-band bottom 0.20 eV above r²SCAN+rVV10's, whose gap is 2.52 eV with the supercell's settings. These values leave out spin–orbit coupling, which narrows the ground state's gap by 0.21 eV. Unless it is said below, a deep level stays put while those edges move, so its depth changes by that edge's shift.", "The level (+1/0) isn't settled: at a charge of 0, the search for a trapped electron found only one that has at most a quarter of its orbital on any one atom, and whose depth this method can't give. Such a carrier can still be a small polaron that one atom shares with its neighbours. By r²SCAN or r²SCAN+rVV10, with the self-interaction taken out, most that we examined had over two thirds of their orbital on seven atoms. It isn't known whether the defect can turn negative.", "At a charge of +1, it has 1 K at 2.81 Å and 3 Te at 2.97 to 3.22 Å.", "At a charge of −1 it or the atoms near it can rearrange, but the best such structure that was found misses being stable by 0.48 eV where it comes nearest: it has 1 Te at 2.86 Å and 4 K at 3.32 Å.", "From its element at 0 K, whatever else that would form, it costs 0.17 eV less.", "These further numbers aren't settled. A state at a charge of 0 isn't counted, since a carrier might trap itself more deeply. If it is counted, then by r²SCAN+rVV10's own states, at +1, 0 and −1, (+1/0) lies 0.45 eV below the conduction-band bottom. At a charge of 0 the search for a trapped electron found one that is bound by 0.54 eV, but only 21% of it lies on its leading atom. The distortion that traps the electron costs 0.55 eV, so that its light would peak at 1.91 eV.", "These numbers aren't settled, and are only for information. With the Fermi level at the valence-band top, the formation energy came out at 1.52 eV or less at a charge of 0. A bound isn't a run's energy, but that of the next charge with a weakly bound carrier added.", "With the Fermi level less than 1.34 eV above the valence-band top its energy is below zero, so it would form until it had pushed the Fermi level back.", "Only the nearest neighbours are listed, so longer bonds may be left out. HSE06 often makes so wide a gap too narrow, by a few tenths of an eV or, in the widest, by over 2 eV, so levels may lie further from one edge or both than is given, and one just inside the true gap may be missed. The edges' error also passes into the formation energies of charged states, and of those with a shallow or localised carrier.", "Another form of this crystal is 1 meV per atom lower, so this one may be unstable to a distortion that this supercell can't hold."], "on_the_method": {"known_error": "This sort of defect wasn't checked systematically, but donors' levels deeper than 0.1 eV were 0.4 eV from measured ones on average, and anion vacancies' 0.6 eV; formation energies were 0.5 eV off for Schottky and Frenkel pairs, nearly all in halides, and a like calculation of neutral oxygen vacancies was 0.8 eV off."}}, "run_times": {"this_property": ["Our DFT code, r²SCAN single point, 2 runs (3 atoms): 4 s (4×4×4 k-mesh) and 4 s (7×7×7 k-mesh) on 4 vCPUs (AMD EPYC).", "Our DFT code, r²SCAN single point with band energies, 2 runs (3 atoms, 4×4×4 k-mesh): 3 s (bands at 12 k-points) and 4 s (bands at 33 k-points) on 4 vCPUs (AMD EPYC).", "Our DFT code, HSE06 single point with band energies (3 atoms, 4×4×4 k-mesh, bands at 1 k-point): 10 s on 16 vCPUs (AMD EPYC).", "Our DFT code, r²SCAN single point with band energies (3 atoms, 5×5×5 k-mesh, bands at 4 k-points): 5 s on 4 vCPUs (AMD EPYC).", "Our DFT code, r²SCAN DFPT Γ-point phonons, permittivity and Born charges with their ground state (3 atoms, 5×5×5 k-mesh, further k-points of its own for the field's response): 17 s on 4 vCPUs (AMD EPYC).", "pydefect, finite-size charge corrections, 12 runs: 2 to 3 s each on 4 vCPUs, summing to 25 s.", "Its runs, timed or not, include those on the perfect crystal, and any on an element, but not those behind its hull of competing phases."]}}